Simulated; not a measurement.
{"material": "amorphous Zr₈₉Ta₁₁ oxide", "nominal_atomic_percent": {"O": 67.27, "Ta": 3.6, "Zr": 29.13}, "how_its_cells_were_made": "The learned potential PET-MAD-S 1.6 cooled 6 melts of about 100 atoms (starting temperature 3400 to 3900 K) at 75 to 750 K/ps, with its pressure corrected to DFT's, to 45% of their starting temperature, and then to 300 K in a few ps. VASP, in r²SCAN+rVV10 without spin, then relaxed each glass's atoms and volume at 0 K. Springs kept the hot anions from pairing. So fast a quench leaves more disorder than a real glass has, and the composition may really crystallise or unmix.", "cell": "Number 4 of 6. One cell's values scatter about the glass's.", "atoms_in_the_cell": {"O": 65, "Ta": 2, "Zr": 30}, "structure": {"method": "A learned potential's quench, last relaxed in r²SCAN+rVV10 by our DFT code.", "cubic_cell_side_angstrom": 10.687, "positions_angstrom": {"O": [[9.0, 6.19, 4.11], [9.28, 0.53, 4.91], [1.66, 5.69, 6.37], [2.82, 6.3, 9.72], [4.95, 3.04, 6.44], [6.52, 3.14, 3.28], [9.18, 9.61, 0.23], [2.61, 3.43, 9.17], [7.84, 2.78, 8.17], [6.86, 0.38, 3.37], [5.87, 8.52, 4.96], [8.6, 4.56, 2.03], [4.54, 5.81, 7.0], [8.67, 8.51, 5.98], [2.83, 8.24, 7.71], [0.46, 7.38, 4.89], [9.52, 0.88, 1.9], [7.81, 4.53, 10.2], [3.43, 7.52, 4.98], [3.47, 9.44, 3.27], [3.09, 0.16, 7.52], [0.66, 9.72, 7.71], [5.53, 0.94, 8.68], [7.59, 5.78, 7.96], [6.89, 5.43, 5.68], [0.88, 8.6, 10.09], [6.49, 6.06, 3.26], [3.28, 1.1, 9.89], [9.72, 4.98, 6.19], [4.24, 0.41, 5.02], [4.61, 0.31, 1.6], [1.9, 4.05, 4.25], [8.39, 8.88, 2.84], [2.82, 7.57, 1.79], [7.88, 6.97, 0.81], [7.9, 8.28, 9.0], [10.18, 6.24, 0.1], [2.07, 4.54, 0.86], [5.66, 8.37, 1.77], [10.53, 1.72, 7.07], [4.06, 2.89, 0.83], [4.2, 4.94, 4.28], [10.09, 7.27, 7.97], [0.57, 5.93, 2.64], [8.58, 0.01, 8.25], [0.27, 8.18, 1.9], [6.52, 10.27, 10.57], [7.45, 2.89, 5.64], [4.45, 5.24, 1.57], [5.22, 3.47, 9.09], [4.09, 2.36, 3.55], [9.81, 3.39, 4.02], [2.33, 10.12, 0.92], [1.5, 1.41, 4.59], [0.73, 0.59, 10.04], [0.93, 10.26, 3.08], [4.0, 8.85, 10.07], [2.43, 2.58, 6.69], [1.75, 2.06, 2.03], [1.89, 9.45, 5.48], [5.35, 8.74, 7.57], [6.88, 0.28, 6.19], [10.33, 3.04, 0.08], [5.46, 6.2, 10.0], [7.27, 1.92, 0.74]], "Ta": [[8.58, 3.33, 0.64], [3.98, 9.15, 1.33]], "Zr": [[8.61, 6.55, 6.36], [3.95, 4.62, 10.31], [6.69, 9.99, 8.5], [10.41, 1.52, 3.64], [1.13, 7.74, 6.76], [2.32, 9.94, 9.33], [8.51, 6.41, 9.65], [5.29, 6.52, 4.88], [3.09, 4.37, 5.94], [5.31, 1.44, 0.02], [1.4, 6.54, 0.62], [7.84, 4.32, 4.07], [7.73, 10.43, 1.55], [2.93, 0.73, 3.23], [0.28, 10.12, 1.1], [1.38, 0.71, 6.45], [6.02, 6.49, 1.38], [0.28, 5.2, 4.61], [9.79, 9.21, 8.96], [9.36, 6.93, 2.25], [8.61, 1.53, 6.81], [1.71, 8.34, 3.56], [1.63, 2.43, 0.0], [3.85, 2.1, 8.05], [5.87, 1.78, 4.63], [3.26, 3.93, 2.62], [4.04, 9.3, 5.89], [4.37, 7.19, 8.56], [6.56, 4.01, 7.45], [7.65, 9.62, 4.72]]}}, "density": {"method": "The volume that VASP's r²SCAN+rVV10 gave after the learned potential's quench.", "known_error": "It was 4% from the measured density (root mean square) in 45 oxide glasses and dense films.", "g_per_cm3": 5.63}, "thermal_conductivity": {"method": "Calculated by the harmonic theory of Allen and Feldman, in r²SCAN+rVV10 without spin, by our plane-wave PAW DFT code. That relaxed the cell's atoms again at its volume, to 0.003 eV/Å, and found its force constants by perturbation theory, at 500 eV and Γ. They were interpolated to 4×4×4 wavevectors, with the long-ranged forces of the Born charges. A mode's diffusivity sums its couplings to the others by the heat flux, and we gave that sum's delta function a Gaussian's standard deviation of 1.2 meV, which is four spacings of the lower half of the modes. The modes have Bose–Einstein statistics, and the structure is frozen at every temperature. Anharmonicity, the long free paths of sound waves, any electrons' heat and a film's interfaces are left out.", "known_error": "It usually reads low, and it failed its check on films. For about 55 bulk oxide glasses at room temperature, it gave a median 0.8 of the measured value, and 0.65 to 1.1 for eight in ten. About a quarter of those were measured as diffusivities, which we multiplied by our own heat capacities. For 19 oxide and nitride films the median was 0.8 too, but that range was 0.5 to 1.6, and it predicted the changes between one laboratory's films no better than assuming none. In–Zn and In–Ga–Zn oxides read 0.45 to 0.75, and no oxide of Hf or Zr could be checked. Other temperatures are nearly unchecked, and the cold values can be much lower still, as Si₃N₄'s was at 100 K.", "at_300_k_w_per_m_k": 0.946, "along_x_y_and_z_at_300_k_w_per_m_k": [0.923, 0.954, 0.961], "by_temperature_w_per_m_k": {"100 K": 0.447, "150 K": 0.641, "200 K": 0.78, "250 K": 0.878, "300 K": 0.946, "400 K": 1.03, "500 K": 1.08, "600 K": 1.1}}, "dielectric_response": {"method": "Perturbation theory in r²SCAN+rVV10 by our DFT code, on a shifted 2×2×2 mesh, with the ions' part from the harmonic modes at Γ. One soft mode can dominate that part in a cell.", "known_error": "These weren't themselves checked against measurements. In 356 oxide cells both constants were a median 2% above those of a method in VASP, whose static constant erred by about 25% against measured oxides. That one was 1.6 to 1.8 times too high for five of nine films with much La or Zr, and only 0.4 to 0.6 of the four highest measured constants, those of Nb₂O₅, SrTa₂O₆, LaLuO₃ and a bismuth borate.", "electronic_dielectric_constant": 4.67, "static_dielectric_constant": 25.3, "mean_born_charges_e": {"O": -2.56, "Ta": 5.74, "Zr": 5.17}}, "notes_on_the_results": {"remarks": ["1 of the 6 melts showed Bragg peaks at first, and ended amorphous only when cooled again, faster."]}, "run_times": ["r²SCAN+rVV10 relaxation, perturbation theory with a field and Allen–Feldman sums in our DFT code (97 atoms): 525 s on 16 vCPUs (AMD EPYC)."]}